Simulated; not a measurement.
{"formula": "C4H3KO4", "space_group": "Pbcm", "property": "phonon spectrum", "method": {"name": "harmonic phonons by finite displacements in r²SCAN+rVV10", "program": "Our DFT code for the forces and phonopy 4.13 for the interpolation, with our own scripts for the force constants and sums", "known_error": "In our tests of r²SCAN, 11 of 136 crystals with a measured structure had an imaginary mode, and in 7 crystals whose lowest mode was at 20i to 73i cm⁻¹, VASP's lay within 9 cm⁻¹ of it."}, "notes": ["The force constants are from frozen waves at 8 distinct wavevectors, on a superlattice that is at least 8 Å across.", "The LO–TO splitting is from Born charges and ε∞ found by perturbation theory in our DFT code with r²SCAN.", "The zone's boundary is listed only where a wave doubles the cell.", "The dispersion's lines are in the reciprocal axes of the conventional cell, and run from Γ up to the wave that doubles the primitive cell. A point with * is interpolated, which is least sure for the lowest branches, and can make a real mode imaginary. At ζ = 0 the longitudinal modes have their shift for that direction. On a superlattice under 10 Å across, a low mode with * can be off by half or more, as one was in our test of HfVGe. Only the lowest and the highest modes are listed, and … stands for the rest.", "A negative frequency is an imaginary one.", "Wavevectors q are in the reciprocal axes of the conventional cell.", "The remaining notes are on the crystal's structure and ground state.", "The gap in r²SCAN+rVV10 is typically 20 to 30% too narrow, by our tests."], "caution": "Some of these results are doubtful; see the notes after them.", "values": {"has_imaginary_modes": true, "most_imaginary_frequency_cm-1": -342, "most_imaginary_at": "q = (1/2, 0, 0)", "highest_frequency_cm-1": 3180, "optical_frequencies_at_gamma_cm-1": [-319, -310, -229, 29, 32, 46, 60, 65, 71, 76, 83, 89, 89, 91, 94, 105, 106, 108, 109, 111, 121, 129, 130, 132, 137, 139, 146, 146, 146, 150, 153, 154, 155, 159, 160, 164, 167, 167, 168, 168, 173, 182, 189, 213, 296, 298, 309, 311, 323, 323, 330, 333, 415, 415, 416, 419, 422, 435, 435, 437, 438, 614, 615, 630, 630, 663, 666, 667, 700, 715, 715, 716, 716, 818, 818, 823, 823, 870, 878, 882, 883, 883, 898, 898, 900, 935, 935, 942, 942, 969, 969, 972, 996, 1046, 1046, 1046, 1046, 1220, 1220, 1227, 1227, 1264, 1264, 1280, 1280, 1371, 1373, 1377, 1390, 1395, 1395, 1397, 1397, 1451, 1451, 1460, 1511, 1590, 1596, 1616, 1616, 1651, 1652, 1658, 1661, 1661, 1666, 1666, 1680, 1724, 1726, 1737, 1738, 3166, 3166, 3166, 3166, 3178, 3178, 3179, 3179], "frequencies_at_zone_boundary_cm-1": {"q = (1/2, 0, 0)": [-342, -310, -276, -213, 34, 44, 60, 60, 62, 67, 68, 68, 81, 83, 85, 90, 92, 101, 102, 105, 107, 109, 111, 114, 128, 132, 132, 133, 134, 136, 139, 142, 144, 148, 151, 151, 154, 155, 159, 161, 162, 164, 167, 168, 171, 184, 188, 205, 302, 304, 316, 321, 323, 323, 328, 332, 415, 416, 416, 419, 435, 435, 437, 437, 601, 601, 623, 625, 661, 663, 664, 670, 716, 716, 717, 717, 815, 815, 822, 823, 864, 866, 888, 891, 891, 899, 904, 904, 936, 936, 937, 937, 968, 969, 969, 970, 1044, 1044, 1046, 1046, 1218, 1218, 1230, 1231, 1266, 1266, 1280, 1280, 1374, 1377, 1378, 1380, 1406, 1407, 1407, 1408, 1437, 1440, 1450, 1454, 1592, 1595, 1602, 1613, 1653, 1655, 1665, 1665, 1669, 1669, 1669, 1680, 1716, 1717, 1732, 1735, 3166, 3166, 3167, 3167, 3179, 3179, 3180, 3180], "q = (1/2, 0, 1/2)": [-326, -326, -245, -245, 45, 45, 51, 51, 66, 66, 74, 74, 81, 81, 85, 85, 98, 98, 102, 102, 104, 104, 111, 111, 130, 130, 132, 132, 137, 137, 141, 141, 146, 146, 146, 146, 158, 158, 162, 162, 166, 166, 171, 171, 174, 174, 194, 194, 303, 303, 318, 318, 323, 323, 329, 329, 416, 416, 418, 418, 436, 436, 436, 436, 601, 601, 624, 624, 662, 662, 667, 667, 716, 716, 717, 717, 815, 815, 823, 823, 865, 865, 891, 891, 893, 893, 904, 904, 936, 936, 937, 937, 968, 968, 970, 970, 1044, 1044, 1046, 1046, 1218, 1218, 1230, 1230, 1266, 1266, 1280, 1280, 1377, 1377, 1377, 1377, 1407, 1407, 1407, 1407, 1438, 1438, 1452, 1452, 1594, 1594, 1607, 1607, 1654, 1654, 1665, 1665, 1669, 1669, 1675, 1675, 1717, 1717, 1734, 1734, 3166, 3166, 3167, 3167, 3179, 3179, 3180, 3180], "q = (0, 0, 1/2)": [-316, -316, 17, 17, 19, 19, 52, 52, 59, 59, 72, 72, 76, 76, 88, 88, 95, 95, 104, 104, 121, 121, 121, 121, 132, 132, 140, 140, 141, 141, 155, 155, 155, 155, 162, 162, 163, 163, 166, 166, 168, 168, 169, 169, 182, 182, 297, 297, 310, 310, 323, 323, 331, 331, 416, 416, 417, 417, 423, 423, 436, 436, 436, 436, 614, 614, 630, 630, 664, 664, 700, 700, 715, 715, 716, 716, 818, 818, 823, 823, 880, 880, 883, 883, 898, 898, 900, 900, 935, 935, 942, 942, 969, 969, 996, 996, 1046, 1046, 1046, 1046, 1220, 1220, 1227, 1227, 1264, 1264, 1280, 1280, 1372, 1372, 1390, 1390, 1395, 1395, 1397, 1397, 1451, 1451, 1511, 1511, 1593, 1593, 1616, 1616, 1655, 1655, 1661, 1661, 1666, 1666, 1680, 1680, 1725, 1725, 1738, 1738, 3166, 3166, 3166, 3166, 3178, 3178, 3179, 3179], "q = (1/2, 1/2, 0)": [-299, -299, -277, -277, 53, 53, 59, 59, 65, 65, 73, 73, 81, 81, 84, 84, 87, 87, 93, 93, 102, 102, 116, 116, 131, 131, 136, 136, 141, 141, 143, 143, 144, 144, 149, 149, 156, 156, 156, 156, 168, 168, 171, 171, 178, 178, 191, 191, 308, 308, 311, 311, 326, 326, 328, 328, 415, 415, 418, 418, 435, 435, 437, 437, 611, 611, 612, 612, 663, 663, 666, 666, 716, 716, 717, 717, 818, 818, 818, 818, 876, 876, 881, 881, 898, 898, 898, 898, 936, 936, 937, 937, 969, 969, 970, 970, 1045, 1045, 1045, 1045, 1223, 1223, 1223, 1223, 1274, 1274, 1274, 1274, 1376, 1376, 1379, 1379, 1407, 1407, 1408, 1408, 1443, 1443, 1446, 1446, 1598, 1598, 1603, 1603, 1662, 1662, 1667, 1667, 1667, 1667, 1668, 1668, 1724, 1724, 1726, 1726, 3166, 3166, 3166, 3166, 3180, 3180, 3180, 3180], "q = (0, 1/2, 0)": [-289, -289, -48, -48, 34, 34, 50, 50, 51, 51, 60, 60, 77, 77, 83, 83, 86, 86, 105, 105, 105, 105, 108, 108, 123, 123, 126, 126, 134, 134, 145, 145, 147, 147, 153, 153, 160, 160, 163, 163, 169, 169, 178, 178, 189, 189, 246, 246, 307, 307, 318, 318, 325, 325, 340, 340, 415, 415, 419, 419, 435, 435, 437, 437, 622, 622, 622, 622, 664, 664, 679, 679, 716, 716, 716, 716, 821, 821, 821, 821, 873, 873, 890, 890, 892, 892, 894, 894, 938, 938, 939, 939, 970, 970, 977, 977, 1046, 1046, 1046, 1046, 1226, 1226, 1227, 1227, 1272, 1272, 1273, 1273, 1374, 1374, 1382, 1382, 1398, 1398, 1401, 1401, 1454, 1454, 1472, 1472, 1598, 1598, 1615, 1615, 1652, 1652, 1664, 1664, 1664, 1664, 1668, 1668, 1727, 1727, 1731, 1731, 3166, 3166, 3166, 3166, 3179, 3179, 3179, 3179], "q = (1/2, 1/2, 1/2)": [-288, -288, -288, -288, 57, 57, 57, 57, 72, 72, 72, 72, 78, 78, 78, 78, 86, 86, 86, 86, 108, 108, 108, 108, 134, 134, 134, 134, 139, 139, 139, 139, 150, 150, 150, 150, 161, 161, 161, 161, 172, 172, 172, 172, 180, 180, 180, 180, 309, 309, 309, 309, 327, 327, 327, 327, 417, 417, 417, 417, 436, 436, 436, 436, 612, 612, 612, 612, 664, 664, 664, 664, 716, 716, 716, 716, 818, 818, 818, 818, 878, 878, 878, 878, 898, 898, 898, 898, 936, 936, 936, 936, 969, 969, 969, 969, 1045, 1045, 1045, 1045, 1223, 1223, 1223, 1223, 1274, 1274, 1274, 1274, 1377, 1377, 1377, 1377, 1407, 1407, 1407, 1407, 1444, 1444, 1444, 1444, 1600, 1600, 1600, 1600, 1665, 1665, 1665, 1665, 1667, 1667, 1667, 1667, 1725, 1725, 1725, 1725, 3166, 3166, 3166, 3166, 3180, 3180, 3180, 3180], "q = (0, 1/2, 1/2)": [-170, -170, -170, -170, 44, 44, 44, 44, 54, 54, 54, 54, 85, 85, 85, 85, 92, 92, 92, 92, 100, 100, 100, 100, 127, 127, 127, 127, 143, 143, 143, 143, 149, 149, 149, 149, 165, 165, 165, 165, 169, 169, 169, 169, 218, 218, 218, 218, 313, 313, 313, 313, 328, 328, 328, 328, 417, 417, 417, 417, 436, 436, 436, 436, 622, 622, 622, 622, 672, 672, 672, 672, 716, 716, 716, 716, 821, 821, 821, 821, 882, 882, 882, 882, 893, 893, 893, 893, 938, 938, 938, 938, 974, 974, 974, 974, 1046, 1046, 1046, 1046, 1226, 1226, 1226, 1226, 1273, 1273, 1273, 1273, 1378, 1378, 1378, 1378, 1399, 1399, 1399, 1399, 1463, 1463, 1463, 1463, 1605, 1605, 1605, 1605, 1661, 1661, 1661, 1661, 1664, 1664, 1664, 1664, 1730, 1730, 1730, 1730, 3166, 3166, 3166, 3166, 3179, 3179, 3179, 3179]}, "dispersion_cm-1": {"(ζ, 0, 0)": {"ζ = 0": [-319, -310, -229, 0, 0, 0, 29, 32, 46, 59, 65, 71, 75, 83, 89, 89, 91, "…", 3166, 3178, 3179, 3179, 3179], "ζ = 1/4*": [-331, -311, -253, -53, 20, 48, 55, 62, 65, 66, 69, 71, 76, 79, 80, "…", 3166, 3167, 3179, 3179, 3179, 3180], "ζ = 1/2": [-342, -310, -276, -213, 34, 44, 60, 60, 62, 67, 68, 68, 81, 83, 85, "…", 3167, 3179, 3179, 3180, 3180]}, "(0, ζ, 0)": {"ζ = 0": [-319, -310, -229, 0, 0, 0, 29, 32, 46, 59, 65, 71, 75, 83, 89, 89, 91, "…", 3166, 3178, 3179, 3179, 3179], "ζ = 1/6*": [-331, -264, -236, 13, 19, 27, 32, 36, 45, 64, 68, 69, 72, 81, 86, "…", 3166, 3178, 3179, 3179, 3179], "ζ = 1/4*": [-328, -245, -227, 19, 28, 36, 39, 40, 45, 66, 67, 70, 71, 76, 89, "…", 3166, 3178, 3179, 3179, 3179], "ζ = 1/2": [-289, -289, -48, -48, 34, 34, 50, 50, 51, 51, 60, 60, 77, 77, 83, 83, 86, 86, 105, 105, 105, 105, 108, 108, 123, 123, 126, 126, 134, 134, "…", 1727, 1727, 1731, 1731, 3166, 3166, 3166, 3166, 3179, 3179, 3179, 3179]}, "(0, 0, ζ)": {"ζ = 0": [-319, -310, 0, 0, 0, 29, 32, 46, 59, 65, 71, 75, 83, 89, 89, 91, 94, "…", 3166, 3178, 3179, 3179, 3179], "ζ = 1/4*": [-318, -312, 8, 10, 25, 27, 28, 50, 64, 66, 70, 75, 75, 83, 84, "…", 3166, 3178, 3178, 3179, 3179], "ζ = 1/2": [-316, -316, 17, 17, 19, 19, 52, 52, 59, 59, 72, 72, 76, 76, 88, 88, 95, 95, 104, 104, 121, 121, 121, 121, 132, 132, 140, 140, 141, 141, "…", 1738, 1738, 3165, 3165, 3166, 3166, 3178, 3178, 3179, 3179]}}, "density_of_states": {"bin_width_cm-1": 200, "percent_of_modes": [30, 7, 6, 8, 14, 3, 9, 6, 10, 0, 0, 0, 0, 0, 0, 6], "percent_imaginary": 2.5}, "mean_frequency_cm-1": null, "zero_point_energy_meV_per_atom": null, "vibrational_entropy_J_per_K_mol_atoms": null, "isochoric_heat_capacity_J_per_K_mol_atoms": null}, "structure": {"cell": {"a": 4.429, "b": 7.643, "c": 15.886}, "sites": [["K", "4c", 0.2408, 0.25, 0], ["H", "4d", 0.0002, 0.7077, 0.25], ["H", "8e", 0.4145, 0.5697, 0.6765], ["C", "8e", 0.2177, 0.6027, 0.1474], ["C", "8e", 0.4155, 0.5088, 0.2079], ["O", "8e", 0.0079, 0.7058, 0.1746], ["O", "8e", 0.2643, 0.5802, 0.0711]], "relaxed_in": "r²SCAN+rVV10", "starting_structure": "a measured one from the Crystallography Open Database"}, "ground_state": {"method": "r²SCAN+rVV10", "program": "our DFT code", "energy_above_hull_meV_per_atom": 183, "magnetic_order": "none"}, "notes_on_the_results": {"notes": ["There are imaginary modes at 8 of the 8 wavevectors that were calculated. The lowest calculated mode is 342i cm⁻¹ at q = (1/2, 0, 0). It has 70% of its kinetic energy on H, 16% on C and 12% on O. H moves furthest. So the crystal would distort at 0 K, unless zero-point motion prevents it. Heat can make such a structure stable, which harmonic phonons can't show.", "The optical frequencies at Γ are without the shift of the longitudinal modes, which takes none above the highest.", "The sums over the modes don't count as values, since they need every mode to be real. With every imaginary mode, which is 2.5% of all, taken as a real one of the same size, the sums over the zone give a mean frequency of 844 cm⁻¹, a zero-point energy of 156.9 meV per atom, and at 298 K an entropy of 15.4 and a heat capacity of 12.3 J/(K·mol of atoms). The lowest gap in the spectrum runs from 425 to 433 cm⁻¹."]}, "run_times": {"this_property": ["Our DFT code, r²SCAN+rVV10 single point, 170 runs: from 10 s (48 atoms, 48 k-points) to 51 s (96 atoms, 24 k-points) on 16 vCPUs, summing to 81 min.", "Our DFT code, r²SCAN DFPT permittivity and Born charges with their ground state (48 atoms, 16 k-points, further k-points of its own for the field's response): 25 s on 16 vCPUs (AMD EPYC).", "phonopy, phonon spectrum and thermal properties from given force constants (48 atoms): 12 s on 4 vCPUs (AMD EPYC).", "phonopy, phonon density of states from given force constants (48 atoms): 4 s on 4 vCPUs (AMD EPYC).", "phonopy, phonon dispersion from given force constants (48 atoms): 3 s on 4 vCPUs (AMD EPYC).", "Together these used 22 vCPU-hours."]}}